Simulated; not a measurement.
{"formula": "ZnIn2Te4", "space_group": "I-42m", "property": "spin–orbit splittings at the band edges", "method": {"name": "r²SCAN with spin–orbit coupling", "program": "dft", "known_error": "In our tests on 11 semiconductors with no atom heavier than tellurium, r²SCAN's split-off energies were typically 5% under the measured ones (in Carrier and Wei, arXiv:cond-mat/0403409), while its gaps are usually too narrow, and its spin splittings have had only one test against measurement (Sakano et al., arXiv:1205.3005)."}, "notes": ["The bands, and so the gap, were made self-consistent with spin–orbit coupling, with no atom moved.", "The remaining notes are on the crystal's structure and ground state.", "Without spin–orbit coupling, a narrow gap in r²SCAN+rVV10 of a compound of Sb, Te, Hg or Tl can be too wide as well as too narrow.", "With spin–orbit coupling a gap in r²SCAN+rVV10 is usually too narrow, so it needn't be nearer the real one than the gap without."], "caution": "Some of these results are doubtful; see the notes after them.", "values": {"r²SCAN_gap_without_the_coupling_eV": 1.12, "r²SCAN_gap_with_the_coupling_eV": 0.86, "valence_top_at": "Γ", "conduction_bottom_at": "Γ", "valence_spin_splitting_meV": 0, "valence_spin_splitting_coefficient_α_eV_Å": 0.14, "conduction_spin_splitting_meV": 0, "conduction_spin_splitting_coefficient_α_eV_Å": 0.22}, "measured": ["Measured on ZnIn2Te4 (β, chalcopyrite type): band gap 1.4 eV.", "Measured on ZnIn2Te4 (phase not stated): band gap 1.41 eV (85 K, indirect, unpolarized reflection).", "Measured on ZnIn2Te4 (I-4): band gap 1.4 eV (indirect, photoconductivity)."], "structure": {"cell": {"a": 6.195, "c": 12.246}, "sites": [["Zn", "2a", 0, 0, 0], ["In", "4d", 0, 0.5, 0.25], ["Te", "8i", 0.2363, 0.2363, 0.3927]], "relaxed_in": "r²SCAN+rVV10", "starting_structure": "a calculated one from the Alexandria database"}, "ground_state": {"method": "r²SCAN+rVV10", "program": "dft", "energy_above_hull_meV_per_atom": 0, "magnetic_order": "none"}, "notes_on_the_results": {"notes": ["Without the coupling, the valence edge at Γ has three levels within 336 meV. With it, the second pair of levels there lies 206 meV lower than the first, and the third 967 meV lower. The closest fit to one threefold level has a split-off energy of 813 meV. That doesn't count as a value, since levels so far apart may be unrelated, and fit by chance.", "Without the coupling, the conduction edge isn't a threefold level that lies clear of the other bands, so it gets no split-off energy.", "Spins at the valence edge: the band's two branches lie within 1 meV of each other. Near Γ they part by 2αk, with a linear coefficient α of 0.14 eV Å across [0 0 1] and next to nothing along it. The two branches carry next to no spin.", "Spins at the conduction edge: the band's two branches lie within 1 meV of each other. Near Γ they part by 2αk, with a linear coefficient α of 0.22 eV Å across [0 0 1] and next to nothing along it. The spins turn the opposite way to k as k goes round the point, in Dresselhaus's pattern. Their component along any one axis makes up at most 50% of their squared length, with each direction of k weighted by its splitting squared. Rashba's pattern makes up 0% of the spins' squared length, with the same weights."]}, "run_times": {"this_property": ["r²SCAN single point, 2 runs (7 atoms): 10 s (36 k-points) and 15 s (200 k-points) on 4 vCPUs (AMD EPYC).", "r²SCAN single point with band energies, 2 runs (7 atoms, 36 k-points): 12 s (bands at 12 k-points) and 18 s (bands at 49 k-points) on 4 vCPUs (AMD EPYC).", "r²SCAN+SOC single point with band energies (7 atoms, 36 k-points, with a search for the band edges over many further k-points): 22 s on 16 vCPUs (AMD EPYC).", "Together these used 9.5 vCPU-minutes."]}}